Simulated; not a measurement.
{"formula": "HfZr2N", "space_group": "Cmc2_1", "property": "surface energy and work function", "of": {"face": "(0 1 0)", "termination": "Zr, with Hf at 0.96 Å beneath it as cut"}, "method": {"name": "r²SCAN on a slab", "program": "dft", "known_error": "In our r²SCAN tests, work functions were 0.2 eV too low on average and up to 0.7 (37 faces of 16 crystals), and five elements' mean surface energies within 21% of measurement; compounds' are untested."}, "notes": ["The surface stress is rough: in our test on one face of a metal, it went from 0.8 to 1.9 N/m with the mesh and the thickness.", "The cut breaks 23.8 Hf–Zr (3.35 Å) and 11.9 Zr–Zr (3.27 Å) bonds per nm², for the two new faces together.", "The slab is bare and stoichiometric. A learned potential (PET-OMat) chose its cut and starting positions, from which r²SCAN relaxed it. A reconstruction may have been missed, and no other thickness was tried.", "The values leave out spin–orbit coupling."], "values": {"surface_energy_J_per_m2": 1.81, "work_function_eV": 3.39, "tensile_surface_stress_averaged_over_directions_N_per_m": 1.8, "outer_atoms_move_out_from_slab_middle_A": {"Zr": -0.05}}, "structure": {"cell": {"a": 3.236, "b": 17.011, "c": 5.204}, "sites": [["Hf", "4a", 0, 0.1144, 0], ["Zr", "4a", 0, 0.2226, 0.4789], ["Zr", "4a", 0, 0.4418, -0.0003], ["N", "4a", 0, 0.3344, 0.7323]], "relaxed_in": "r²SCAN", "starting_structure": "a calculated one from the Alexandria database", "slab": {"atoms": 16, "thickness_A": 17.0, "surface_cell": {"a": 3.24, "b": 5.2, "gamma": 90.0}}}, "ground_state": {"method": "r²SCAN", "program": "dft", "energy_above_hull_meV_per_atom": 16, "magnetic_order": "none"}, "run_times": {"this_property": ["The learned potential PET-OMat, first guess at the structure, which DFT may not use (8 atoms): 9 s on 4 vCPUs (AMD EPYC).", "The learned potential PET-OMat, screening and relaxations of candidate slabs, 3 runs (at most 112 atoms): from 65 s (1 face) to 3.3 min (15 faces) on 16 vCPUs, summing to 5.6 min.", "r²SCAN relaxation in a fixed cell (16 atoms, 84 k-points, cell with vacuum, 5 steps): 1.8 min on 4 vCPUs (Intel Xeon 6975P-C).", "r²SCAN single point, 3 runs: from 86 s (16 atoms, 187 k-points, cell with vacuum) to 3.3 min (8 atoms, 1,530 k-points) on 4 vCPUs, summing to 6.2 min.", "r²SCAN relaxation in a fixed cell, 4 runs (cell with vacuum): from 90 s (24 atoms, 48 k-points, 7 steps) to 2.9 min (48 atoms, 24 k-points, 7 steps) on 16 vCPUs (AMD EPYC), summing to 9.0 min.", "r²SCAN single point, 7 runs: from 30 s (8 atoms, 1,547 k-points) to 3.0 min (48 atoms, 63 k-points, cell with vacuum) on 16 vCPUs (AMD EPYC), summing to 10 min.", "Together these used 7.1 vCPU-hours.", "These runs were for 5 cuts of its faces together."]}}